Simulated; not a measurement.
{"formula": "Al5As3S3", "space_group": "Pmm2", "property": "point defect", "of": {"defect": "S on Al's site", "site": ["Al", "1a", 0, 0, 0]}, "method": {"name": "r²SCAN supercell at one k-point, searched from several starting structures in PBEsol, corrected for its size, and set against HSE06's band edges", "program": "VASP 6.6.1, with our DFT code for the band edges and the permittivity, and pydefect 0.10.1 for the correction"}, "notes": ["The remaining notes are on the crystal's structure and ground state.", "The gap in r²SCAN is typically 20 to 30% too narrow, by our tests."], "caution": "Some of these results are doubtful; see the notes after them.", "structure": {"cell": {"a": 3.878, "b": 11.617, "c": 5.583}, "sites": [["Al", "1a", 0, 0, 0], ["Al", "2g", 0, 0.3462, 0.0311], ["Al", "2h", 0.5, 0.1755, 0.5045], ["As", "1c", 0.5, 0, 0.2621], ["As", "2g", 0, 0.178, 0.7641], ["S", "1b", 0, 0.5, 0.8066], ["S", "2h", 0.5, 0.3367, 0.2687]], "relaxed_in": "r²SCAN", "starting_structure": "a calculated one, made by putting other elements into a structure from the Materials Project or the Crystallography Open Database and relaxing it with the learned potential PET-OMat"}, "values": {"host_band_gap_eV": 2.31, "stable_charges": [1, 0, -1, -3], "transition_levels": [{"charges": "+1/0", "above_valence_band_eV": 0.75, "below_conduction_band_eV": 1.56}, {"charges": "0/-1", "above_valence_band_eV": 1.21, "below_conduction_band_eV": 1.1}, {"charges": "-1/-3", "above_valence_band_eV": 2.0, "below_conduction_band_eV": 0.31}], "formation_energy_with_fermi_level_at_valence_band_top_eV": {"+3": 3.7, "+2": 2.88, "+1": 2.88, "0": 3.63, "-1": 4.84, "-2": 7.07, "-3": 8.84}, "formation_energy_with_fermi_level_in_mid_gap_eV": 3.63, "growth_for_these_energies": {"favours_the_defect": "most", "chemical_potentials_from_elements_at_0_K_eV": {"S": -1.24, "Al": -1.25}, "in_equilibrium_with": ["the phases into which the crystal would decompose, in its place", "elemental As", "solid AlAs from the Materials Project", "solid Al₂S₃ from the Materials Project"]}, "opposite_growth": {"chemical_potentials_from_elements_at_0_K_eV": {"S": -2.07, "Al": 0.0}, "in_equilibrium_with": ["the phases into which the crystal would decompose, in its place", "elemental Al", "solid Al₂S₃ from the Materials Project"], "adds_to_formation_energy_eV": 2.09}, "unpaired_electrons": {"+1": 0, "0": 1, "-1": 0, "-3": 0}, "capture_of_a_carrier": {"charge_before": -1, "captures": "hole", "zero_phonon_line_eV": 1.21, "relaxation_energy_eV": 0.24, "mean_phonon_energy_meV": 37, "huang_rhys_factor": 6.5, "classical_barrier_to_nonradiative_capture_eV": 0.98, "emission_peak_if_radiative_eV": 0.97, "emission_width_at_300_K_eV": 0.28}}, "ground_state": {"method": "r²SCAN", "program": "our DFT code", "energy_above_hull_meV_per_atom": 25, "magnetic_order": "none"}, "notes_on_the_results": {"notes": ["Charges from +3 to −3 were calculated, in a supercell of 55 atoms whose images lie 9.6 Å apart. There, at one mean-value k-point, away from Γ, VASP relaxed 33 defect structures with PBEsol, and then, with r²SCAN, the best at each charge that the defect held. A relaxation stops, often at its first step in the second functional, once it is predicted to gain under 4 meV more in the first or 8 meV in the second, and that gain is counted. One that runs out of steps may have up to 50 meV left. The size correction (after Kumagai and Oba) uses a static permittivity of 8.0 to 9.6 by axis. Of three sites it is on the one that is lowest at a charge of +3, by 0.19 and 0.88 eV in PBEsol. Its other charges were started only there, and on another site its levels may differ.", "Aligned by the mean electrostatic potential, HSE06's valence-band top lies 0.27 eV below r²SCAN's, and its conduction-band bottom 0.07 eV above r²SCAN's, whose gap is 1.97 eV with the supercell's settings. Unless it is said below, a deep level stays put while those edges move, so its depth changes by that edge's shift.", "The level (−1/−3) takes more than one electron at once (negative U), and there the charge −2 lies 0.23 eV higher.", "At a charge of +1, it has 4 As at 2.44 to 2.59 Å, where Al had 4 As at 2.44 Å. At a charge of 0, with one unpaired electron and 71% of the atoms' spin on three As, it has 3 As at 2.36 to 2.52 Å, where Al had 4 As at 2.44 Å (of which 1 As is now 3.35 Å away), and lies 1.1 Å off the site. At a charge of −1, it has 3 As at 2.38 to 2.59 Å, where Al had 4 As at 2.44 Å (of which 1 As is now 3.22 Å away), and lies 0.9 Å off the site. At a charge of −3, it has 2 Al at 2.37 Å and 2 As at 2.38 to 2.83 Å, where Al had 4 As at 2.44 Å (of which 2 As are now 3.44 Å away), and lies 1.7 Å off the site, and one As atom has moved 1.2 Å away from the defect's site.", "These energies put the crystal 25 meV per atom above its competing phases of other formulas, which is within the functional's error, so it is taken as level with them, which narrows the chemical potentials' range or fixes them.", "At a charge of −1 the defect can capture a hole from the valence-band top, which frees 1.21 eV. The atoms then move, by 1.8 amu^½ Å in mass-weighted distance, and give 0.24 eV to phonons, so the emission peaks at 0.97 eV. Of that relaxation, 0.08 eV is the correction for the cell's size, mostly for the ions' polarisation beyond it. The motion and its forces are only those within the cell. By the forces that set off that motion, the phonons' mean energy is 37 meV, and so the Huang–Rhys factor is 6.5. That makes the band 0.22 eV wide at half its height in the cold, and 0.28 eV at 300 K. The two states' parabolas cross 0.98 eV up, which is the classical barrier to capture without light. Any error in HSE06's gap passes into these energies. Stiff modes rule the phonons' mean energy, so the Huang–Rhys factor is a lower bound. In our tests in GaN, this method's emission peaks were 0.15 to 0.9 eV too low.", "The size correction reaches 1.6 eV, so the energy at a charge of +3 and −3 is less sure. Only the nearest neighbours are listed, so longer bonds may be left out."], "on_the_method": {"known_error": "This sort of defect wasn't checked systematically, but donors' levels deeper than 0.1 eV were 0.4 eV from measured ones on average, and anion vacancies' 0.6 eV; formation energies were 0.5 eV off for Schottky and Frenkel pairs, nearly all in halides, and a like calculation of neutral oxygen vacancies was 0.8 eV off."}}, "run_times": {"this_property": ["Our DFT code, r²SCAN single point (11 atoms, 32 k-points): 7 s on 4 vCPUs (AMD EPYC).", "Our DFT code, HSE06 single point with band energies (11 atoms, 32 k-points, bands at 4 k-points): 83 s on 16 vCPUs (AMD EPYC).", "Our DFT code, r²SCAN single point with band energies (11 atoms, 72 k-points, bands at 4 k-points): 14 s on 4 vCPUs (AMD EPYC).", "Our DFT code, r²SCAN DFPT Γ-point phonons, permittivity and Born charges with their ground state (11 atoms, 64 k-points, further k-points of its own for the field's response): 47 s on 16 vCPUs (AMD EPYC).", "pydefect, finite-size charge corrections, 37 runs: 2 to 3 s each on 4 vCPUs, summing to 78 s.", "Its runs, timed or not, include those on the perfect crystal, and any on an element, but not those behind its hull of competing phases."]}}